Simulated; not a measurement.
{"material": "amorphous Sn₄₃Zn₃₄Ga₂₃ oxide", "family": "amorphous oxide semiconductors", "design": {"base": "Sn", "second": "Zn", "second_percent": 34, "third": "Ga", "third_percent": 23, "fourth": null, "fourth_percent": 0}, "nominal_atomic_percent": {"Ga": 9.04, "O": 60.71, "Sn": 16.9, "Zn": 13.36}, "method": "The learned potential PET-MAD-S 1.6 cooled 6 melts of about 100 atoms (starting temperature 3200 to 3700 K) at 70 to 230 K/ps, with its pressure corrected to DFT's, to 45% of their starting temperature, and then to 300 K in a few ps. r²SCAN+rVV10 then relaxed each glass's atoms and volume at 0 K. Springs kept the hot anions from pairing. So fast a quench leaves more disorder than a real glass has, and the composition may really crystallise or unmix. VASP then calculated the cells in r²SCAN+rVV10 at one k-point, without spin. A cell counts as relaxed if no force is over 0.15 eV/Å. A learned potential proposes how the ions follow a strain or a field, and directions in which it slides are pinned. That can leave one cell's modulus a fifth too high. The moduli are Voigt's averages, an upper bound. Neighbours are counted within 1.32 times the cation's usual distance to its three nearest anions, and their means are over the cations. The mean bond length averages each kind of bond's median. The formation energy is from the elements' crystals and molecules, whose runs had their own cutoff and k-meshes, with no correction. The electrons' responses are plain r²SCAN's. ε∞ is from our DFT code, by perturbation theory on a 3×3×3 mesh, with the cells as VASP had relaxed them. The ions' part of κ is VASP's, with Born charges from a finite field at one k-point. The spectrum is VASP's, of independent electrons on a 3×3×3 mesh, with the empty bands raised by HSE06's shift. Tauc's line is fitted where α is 30,000 to 200,000 per cm, and no gap is given where it ends well below the cells' lowest transitions. The index is at 633 nm, from our DFT code's ε∞, with that spectrum's dispersion.", "check_against_measurements": {"summary": "Against measurements on dense films and bulk glasses of oxides and oxynitrides, this method's mean error, and its root-mean-square error in a change, were: density 1% low and 5% (45 cases); Young's modulus 18% low and 21% (29 cases); index 1% high and 3% (34 cases); dielectric constant κ 3% low and 37% (76 cases); Tauc gap 13% low and 23% (31 cases, and 1 with no value). Over amorphous materials of all sorts, they were 1% high and 2% for 50 bond lengths, and 1% high and 13% for 53 coordination numbers. No formation energy or thermal conductivity was compared. Those cases had ε∞ from VASP's finite field at one k-point, so the index and κ with our DFT code's ε∞ haven't been compared with measurements.", "properties": {"density": {"bar": "met", "least_change_taken_as_resolved": "12%"}, "Young's modulus": {"bar": "missed, with an error in a change of 21% (23% among films), against a bar of 11% and 64% for predicting no change", "least_change_taken_as_resolved": "26%"}, "refractive index": {"bar": "missed, with an error in a change of 4.1% among films, against a bar of 3.5% and 19% for predicting no change", "least_change_taken_as_resolved": "7%"}, "dielectric constant κ": {"bar": "missed, with an error in a change of 37% (45% among films), against a bar of 15% and 90% for predicting no change", "least_change_taken_as_resolved": "57%"}, "mean bond length": {"bar": "missed, with an error in a change of 2.7% among films, against a bar of 2% and 22% for predicting no change", "least_change_taken_as_resolved": "4%"}, "mean coordination number": {"bar": "missed, with an error in a change of 13% (15% among films), against a bar of 10% and 69% for predicting no change", "least_change_taken_as_resolved": "17%"}}}, "density_g_per_cm3": {"mean": 6.031, "standard_error": 0.03, "cells": 6}, "youngs_modulus_gpa": {"mean": 111.436, "standard_error": 2.547, "cells": 6}, "refractive_index": {"mean": 2.073, "standard_error": 0.007, "cells": 4}, "static_dielectric_constant": {"mean": 13.113, "standard_error": 0.377, "cells": 4}, "mean_coordination": {"mean": 5.072, "standard_error": 0.029, "cells": 6}, "mean_bond_length_angstrom": {"mean": 2.011, "standard_error": 0.002, "cells": 6}, "formation_energy_ev_per_atom": {"mean": -1.756, "standard_error": 0.008, "cells": 6}, "reuss_lower_bound_on_youngs_modulus_gpa": 101.976, "neighbours": {"Ga": {"O": {"number": 4.556, "median_distance_angstrom": 1.895}}, "O": {"Ga": {"number": 0.672, "median_distance_angstrom": 1.895}, "Sn": {"number": 1.617, "median_distance_angstrom": 2.061}, "Zn": {"number": 0.995, "median_distance_angstrom": 2.01}}, "Sn": {"O": {"number": 5.804, "median_distance_angstrom": 2.061}}, "Zn": {"O": {"number": 4.494, "median_distance_angstrom": 2.01}}}, "notes_on_the_results": {"remarks": ["1 of the 6 melts showed Bragg peaks at first, and ended amorphous only when cooled again, faster.", "HSE06's highest filled and lowest empty levels at Γ, which may be a defect's, lie 2.47, 2.52, 2.40, 2.48 eV apart in the cells. It puts the six levels on each side of the gap 1.21 eV further apart, on average, than r²SCAN does.", "No Tauc gap is given, since the fitted line ends below the cells' lowest transitions.", "The cells' own indices are 2.085, 2.084, 2.061, 2.063, and those cells' mean density is 6.012 g/cm³."]}, "run_times": ["r²SCAN response to a field in our DFT code, 4 runs (99 to 102 atoms): 26 to 32 s each on one H100."]}